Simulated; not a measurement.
{"formula": "CuScHfS4", "space_group": "Imma", "property": "point defect", "of": {"defect": "Cu vacancy"}, "method": {"name": "DD-RSH-CAM supercell at one k-point, with the atoms held where r²SCAN left them after a search in PBEsol, and corrected for its size", "program": "VASP 6.6.1, with our DFT code for the band gap and the permittivities, and pydefect 0.10.1 for the correction"}, "notes": ["A shallow level's depth isn't the hybrid's own, since the model takes its mass and permittivity from the study in r²SCAN.", "The remaining notes are on the crystal's structure and ground state.", "r²SCAN puts Cu's and Ag's filled d levels too high, so such a compound's gap is typically 0.6 to 1.1 eV too narrow, and can close."], "caution": "Some of these results are doubtful; see the notes after them.", "structure": {"cell": {"a": 7.343, "b": 7.343, "c": 10.401}, "sites": [["Cu", "4e", 0, 0.25, 0.6202], ["Sc", "4a", 0, 0, 0], ["Hf", "4c", 0.25, 0.25, 0.25], ["S", "8h", 0, 0.0076, 0.2493], ["S", "8i", 0.2442, 0.25, 0.0066]], "relaxed_in": "r²SCAN", "starting_structure": "a calculated one from the Alexandria database"}, "values": {"host_band_gap_eV": 1.2, "stable_charges": [0, -1], "transition_levels": [{"charges": "0/-1", "above_valence_band_eV": 0.01, "below_conduction_band_eV": 1.18, "kind": "shallow acceptor"}]}, "ground_state": {"method": "r²SCAN", "program": "our DFT code", "energy_above_hull_meV_per_atom": 0, "magnetic_order": "none"}, "notes_on_the_results": {"notes": ["Those differ slightly, which adds to the error of any difference between the runs, and can by itself fail a check.", "Charges from +1 to −1 were calculated, in a supercell of 56 atoms whose images lie 10.4 Å apart. There, at one mean-value k-point, away from Γ, VASP relaxed six defect structures with PBEsol, and then, with r²SCAN, the best at each charge that the defect held. A relaxation stops, often at its first step in the second functional, once it is predicted to gain under 4 meV more in the first or 8 meV in the second, and that gain is counted. One that runs out of steps may have up to 50 meV left. The size correction (after Kumagai and Oba) uses a static permittivity of 18 to 27 by axis, from our DFT code's perturbation theory with r²SCAN. That functional gives this crystal a direct gap of only 0.18 eV, so the permittivity is a rough one, from a coarse k-mesh that avoids the points of high symmetry.", "VASP then ran DD-RSH-CAM on two of the defect's structures and on the perfect cell, with the atoms held. Those are the states that were stable in r²SCAN or might become so, and the hybrid hasn't tested any other charge. The valence-band top is the perfect cell's highest level, moved by r²SCAN's step from its k-point to the true top, and the gap of 1.2 eV is DD-RSH-CAM's by our DFT code. These values leave out spin–orbit coupling, which hardly changes the ground state's gap. DD-RSH-CAM's share of exact exchange falls from 100% at short range to 10% at long range, which is the inverse of the crystal's electronic permittivity, and is half way between at 0.4 Å. Where a band edge is made of d levels whose shell isn't full, DD-RSH-CAM's gap can be far too wide: by 1 to 3 eV in the monoxides from MnO to NiO (Liu et al., 2020, J. Phys.: Condens. Matter 32, 015502). In our tests it is 0.7 eV too wide in TiO₂, whose shell is empty, and in LiCoO₂, whose cobalt has no moment, it is 6.5 eV where HSE06 gives 4.2. In our tests DD-RSH-CAM gives Cu₂O its measured gap, but makes those of CuCl, CuBr and CuI 0.5 to 0.8 eV too wide.", "As the Fermi level rises through the gap, the defect's charge goes from 0 to −1. (0/−1) is shallow: no deeper state of its hole was found, and a hydrogen-like model with a calculated band mass of 0.47 free-electron masses binds it by roughly 0.014 eV. No positive state was found to be stable in the gap.", "Counting from the valence-band top, the study from r²SCAN's energies, in HSE06's gap of 0.9 eV, has (0/−1) shallow, about 0.014 eV from the valence-band top by a hydrogen-like model.", "At a charge of −1, its 4 nearest S (at first 2.29 to 2.33 Å away) move by under 0.05 Å on average.", "In DD-RSH-CAM some of the charge is in a band at a charge of 0, so that state is left out.", "These further numbers aren't settled. A state at a charge of 0 isn't counted, since some of the charge is in a band. If it is counted, then by DD-RSH-CAM's own states, at 0 and −1, (0/−1) lies 0.08 eV above the valence-band top. The energy of so spread a hole depends on the cell. At its one k-point, the perfect crystal's highest filled level lies 0.20 eV below the valence-band top, and the hole gains up to 0.17 eV by exchange with itself."], "on_the_method": {"known_error": "This sort of defect wasn't checked systematically, but donors' levels deeper than 0.1 eV were 0.4 eV from measured ones on average, and anion vacancies' 0.2 eV."}}, "run_times": {"this_property": ["Our DFT code, r²SCAN DFPT permittivity and Born charges with their ground state (14 atoms, 5×5×5 k-mesh, 9×9×9 k-mesh for the density and further k-points of its own for the field's response): 3.2 min on 16 vCPUs (Intel Xeon).", "Our DFT code, RPA@r²SCAN dielectric matrix at one q-point with its ground state (14 atoms, 4 k-points, 1,170 empty bands, 150 eV screening cutoff): 77 s on 16 vCPUs (Intel Xeon).", "Our DFT code, DD-RSH-CAM single point (14 atoms, 4×4×4 k-mesh): 3.1 min on 16 vCPUs (Intel Xeon).", "Our DFT code, r²SCAN single point (14 atoms, 3×3×3 k-mesh): 8 s on 4 vCPUs (Intel Xeon).", "Our DFT code, HSE06 single point, 2 runs (14 atoms, 4×4×4 k-mesh): 56 to 70 s each on 16 vCPUs (Intel Xeon).", "Our DFT code, HSE06 single point with band energies (14 atoms, 4×4×4 k-mesh, bands at 4 k-points): 2.4 min on 16 vCPUs (Intel Xeon).", "Our DFT code, r²SCAN single point with band energies (14 atoms, 4×4×4 k-mesh, bands at 4 k-points): 14 s on 4 vCPUs (Intel Xeon).", "Our DFT code, r²SCAN DFPT permittivity and Born charges with their ground state (14 atoms, 3×3×3 k-mesh): 2.5 min on 16 vCPUs (Intel Xeon).", "Our DFT code, r²SCAN DFPT Γ-point phonons with their ground state (14 atoms, 3×3×3 k-mesh): 11 min on 16 vCPUs (Intel Xeon).", "pydefect, finite-size charge corrections, 6 runs: 1 to 2 s each on 4 vCPUs (AMD EPYC), summing to 9 s.", "Its runs, timed or not, include those on the perfect crystal, and the semilocal search for the defect's structures."]}}